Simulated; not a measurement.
{"title": "SiH₄(g) + NH₂* → NH(SiH₃)* + H₂(g), at a surface Al atom on otherwise H-covered AlN(0001)", "sort": "exchange with a surface group", "process": "epitaxy on AlN from the vapour, or its doping, pretreatment or contamination", "equation": "SiH₄(g) + NH₂* → NH(SiH₃)* + H₂(g)", "surface": "H-covered AlN(0001): the face that ends in Al. Three top atoms in four bear H, except at the reacting site. The site is two neighbouring top atoms (Al and Al), of which the first bears NH₂ and the second H. The step takes place at the first of those two atoms. In the equation, * marks a group on the surface.", "molecules": ["silane"], "series": [{"series": "exchange with a surface group, as the crystal changes (reaction: SiH₄(g) + NH₂* → NH(SiH₃)* + H₂(g); face: (0001); cover of the other sites: H; other atom's group: H)", "what_changes": "the crystal", "here": "AlN, at a surface Al atom, with one top atom in four uncovered"}, {"series": "exchange with a surface group, as the reaction changes (crystal: AlN; face: (0001); cover of the other sites: H; other atom's group: H; at a surface Al atom, with one top atom in four uncovered)", "what_changes": "the reaction", "here": "SiH₄(g) + NH₂* → NH(SiH₃)* + H₂(g)"}], "method": {"slab": "The slab has 8 atomic layers, and was built at the bulk's r²SCAN+rVV10 lattice constants. Its lowest two layers are held, as is the underside's ending of H on three dangling bonds in four and BF₃ on the fourth. The top's reconstruction and cover were chosen, and weren't tested against others. For this record DFT relaxed all but the 45 held atoms of the slab's 128 (Al₄₈B₃N₄₉H₁₉F₉), in a periodic cell of 10.75 by 10.75 Å at 120° (1.00 nm²) that is 27.5 Å high.", "dft": "Plane-wave PAW DFT in our DFT code, with a cutoff of 570 eV (around which the plane waves fade out), a 2×2 mesh of k-points shifted from Γ by 0.5 and 0.5 of a step, Gaussian smearing of 0.02 eV and a dipole correction. Each gas is one molecule in a box, at the same cutoff. Structures were converged on r²SCAN+rVV10's own forces, to 0.03 eV/Å unless a doubt says otherwise, by our optimiser, in which a learned potential only chooses the next point. Each energy is then a single point with a search for lower electronic states, magnetic ones included. The values in HSE06-D3(BJ), rev-vdW-DF2, RPBE and ωB97M-V are such single points on r²SCAN+rVV10's structures, and not those methods' own minima or saddles. RPBE has no dispersion term, so can put a state that dispersion binds, as it does a large adsorbed molecule, far too high.", "search": "Paths were searched with the potential PET-MAD (PET-MAD-S 1.6, learned from r²SCAN without spin), with D3(BJ) added. From 4 choices of reacting atoms it relaxed 240 poses with the bonds half made, tried to climb from 48 of them to saddles, and drove the bonds from 78 other starts, and found 0 paths. The choices were of these sorts: the two bonds swap partners; the molecule's Si atom gives one of its own H atoms to the leaving group, and takes the surface's. A path, or another reaction altogether, may exist.", "zero_point_terms": "They are harmonic, from the vibrations of 10 atoms at and around the reacting bonds, with all the others held. Each is for r²SCAN+rVV10's own states, and needn't suit a method whose value is between others."}, "known_errors": ["This sort of step hasn't been checked against measurements. Where 17 of our saddles' energies from the gas were set against experiments, mostly for small molecules on silicon and metals, r²SCAN+rVV10 was off by 0.38 eV on average (70% of their mean size), and too low in 16. On the same structures the error was 0.30 eV (55%) in rev-vdW-DF2, 0.28 eV (51%) in RPBE.", "In 94 random steps of this kind, a second search with two to four times the tries found a path more than 0.1 eV lower, or one with no barrier, in 6, where barriers averaged 1.0 eV. Six slower ones hadn't ended, and neither search can find a mechanism that wasn't among its routes.", "On our structures, mostly of non-metals, VASP's single points repeated 133 of r²SCAN+rVV10's barriers to 0.008 eV on average (1% of their mean size), and 159 reaction energies to 0.012 eV (1%). A finer k-mesh moved such values by under 0.01 eV on average (under 1%), and by 0.17 eV at most.", "Energies are electronic ones, extrapolated to no smearing, with no zero-point, thermal or entropy terms and no spin–orbit coupling. They hold for this slab and coverage, and the slab's size wasn't varied for this case."], "doubts": ["Some of these results are doubtful; see the notes after them."], "reacting_bonds": {"where_the_product's_search_began": "the molecule's Si atom gives one of its own H atoms to the leaving group, and takes the surface's", "bonds_to_form": ["Si129–N126", "Si129–H127", "H131–H130"], "bonds_to_break": ["Si129–H130", "Si129–H131", "N126–H127"]}, "outcome": "No path for this step was found, so the barrier is unknown. One search ended thus: “The search with the potential found no path.” The product is the lowest that a separate search with the potential found, relaxed by DFT.", "values": [{"quantity": "barrier", "definition": "No path was found.", "eV": null}, {"quantity": "reaction energy", "definition": "The energy of the products apart less that of the reactants apart. It's negative where the step releases energy.", "eV": {"r²SCAN+rVV10": -0.47, "HSE06-D3(BJ)": -0.51, "rev-vdW-DF2": -0.4, "RPBE": 0.04, "ωB97M-V": -0.47}, "agreement": "The slab's 4 methods with dispersion agree on the sign, and span 0.11 eV, or 23% of r²SCAN+rVV10's value. RPBE, without dispersion, has the opposite sign to r²SCAN+rVV10.", "zero_point_term_to_add_eV": {"r²SCAN+rVV10": -0.17}}], "states": {"about": "All of these are r²SCAN+rVV10's, unless a key names another method. An atom's number is its place in the cell, and a bonded neighbour is any atom within about 1.3 times the sum of the covalent radii, which at a saddle can be a mere contact. Stiff vibrations are the harmonic ones above 1300 cm⁻¹, of the atoms around the reacting bonds alone. A slab's gap and edges are those of the whole thin slab at its k-points, surface states and underside included, so they aren't the material's own. Those points omit Γ, so they can overstate even the slab's gap, and serve only to compare states. Where a molecule has no bound empty level, its LUMO is a state of its box. The dipole is the whole cell's, and is positive where its positive end is on top.", "in_order": [{"state": "the surface before the step", "is": "a minimum", "lengths_Å": {"N126–H127": 1.02}, "stiff_vibrations_per_cm": [1553, 3384, 3486], "bonded_neighbours_Å": {"N126": "H128 1.02, H127 1.02, Al6 2.00, Al10 2.02", "H127": "N126 1.02"}, "bader_charges_e": {"N126": -1.65, "H127": 0.41}, "gap_eV": {"r²SCAN+rVV10": 4.24, "HSE06-D3(BJ)": 5.02}, "band_edges_from_the_vacuum_eV": {"r²SCAN+rVV10": {"highest_filled": -7.56, "lowest_empty": -3.32}, "HSE06-D3(BJ)": {"highest_filled": -8.07, "lowest_empty": -3.04}}, "dipole_e_Å": 0.08}, {"state": "the arriving gas", "is": "a molecule of SiH₄", "lengths_Å": {"H131–H130": 2.42, "Si129–H130": 1.48, "Si129–H131": 1.48}, "stiff_vibrations_per_cm": [2237, 2242, 2242, 2243], "bonded_neighbours_Å": {"Si129": "H132 1.48, H131 1.48, H130 1.48, H133 1.48", "H130": "Si129 1.48", "H131": "Si129 1.48"}, "bader_charges_e": {"Si129": 2.77, "H130": -0.69, "H131": -0.69}, "homo_lumo_gap_eV": {"r²SCAN+rVV10": 8.8, "HSE06-D3(BJ)": 9.0}}, {"state": "the surface after the step", "is": "a minimum", "lengths_Å": {"Si129–N126": 1.69, "Si129–H127": 1.47, "N126–H127": 2.74}, "stiff_vibrations_per_cm": [1860, 2262, 2288, 3457], "bonded_neighbours_Å": {"N126": "H128 1.02, Si129 1.69, Al6 1.83", "H127": "Si129 1.47", "Si129": "H127 1.47, H132 1.48, H133 1.60, N126 1.69"}, "bader_charges_e": {"N126": -2.0, "H127": -0.67, "Si129": 2.9}, "gap_eV": {"r²SCAN+rVV10": 3.89, "HSE06-D3(BJ)": 4.73}, "band_edges_from_the_vacuum_eV": {"r²SCAN+rVV10": {"highest_filled": -7.14, "lowest_empty": -3.25}, "HSE06-D3(BJ)": {"highest_filled": -7.7, "lowest_empty": -2.97}}, "dipole_e_Å": 0.1, "other_bonds_since_the_reactants": "Al10–H133 formed, and Al10–N126 parted"}, {"state": "the leaving gas", "is": "a molecule of H₂", "lengths_Å": {"H131–H130": 0.74}, "stiff_vibrations_per_cm": [4433], "bonded_neighbours_Å": {"H130": "H131 0.74", "H131": "H130 0.74"}, "bader_charges_e": {"H130": 0.0, "H131": 0.0}, "homo_lumo_gap_eV": {"r²SCAN+rVV10": 10.91, "HSE06-D3(BJ)": 11.49}}]}, "structures": {"about": "Positions in Å of the reacting groups and the atoms that hold them, with the vacuum along +z. The slab is periodic in its plane, so two bonded atoms may be printed a cell apart. The minima and saddles are r²SCAN+rVV10's.", "the surface before the step": "Al6 3.55 3.30 16.07; Al10 3.56 6.04 16.07; N126 3.40 4.66 17.54; H127 4.27 4.66 18.07; H128 2.63 4.66 18.20", "the surface after the step": "Al6 3.56 3.15 16.13; Al10 3.59 6.20 15.97; N126 3.42 3.48 17.93; H127 4.91 5.18 19.47; H128 2.64 2.96 18.33; Si129 3.64 4.92 18.78; H132 2.47 5.29 19.61; H133 3.66 6.13 17.74"}, "notes_on_the_results": {"doubts": ["As relaxed, the surface differs from the surface as it was built and described: it has gained 1 Al–N bond."]}, "run_times": ["relaxations with the learned potential PET-MAD and D3(BJ) (128 atoms): 161 s on 8 vCPUs (AMD EPYC).", "search for the step's paths with the learned potential PET-MAD and D3(BJ), 2 runs (133 atoms): 6,541 to 22,355 s each on 16 vCPUs (AMD EPYC).", "search for the lowest product with the learned potential PET-MAD and D3(BJ) (133 atoms): 588 s on 16 vCPUs (AMD EPYC).", "r²SCAN+rVV10 relaxation in our DFT code, with the learned potential PET-MAD choosing the steps, 2 runs (128 to 131 atoms): 52 to 108 s each on 16 vCPUs (AMD EPYC, Intel Xeon).", "r²SCAN+rVV10 single point in our DFT code, with a search for lower electronic states, 2 runs (128 to 131 atoms): 144 to 252 s each on 16 vCPUs (Intel Xeon, Intel Xeon 6975P-C).", "r²SCAN+rVV10 relaxation of a molecule in our DFT code, with the learned potential PET-MAD choosing the steps, 2 runs (2 to 5 atoms): 28 to 38 s each on 8 vCPUs (AMD EPYC, Intel Xeon).", "r²SCAN+rVV10 single point of a molecule in our DFT code, with a search for lower electronic states, 2 runs (2 to 5 atoms): 20 to 45 s each on 8 vCPUs (AMD EPYC, AMD EPYC 9755).", "rev-vdW-DF2 single point of a molecule in our DFT code, with a search for lower electronic states, 2 runs (2 to 5 atoms): 18 s each on 8 vCPUs (AMD EPYC, AMD EPYC 9755).", "RPBE single point of a molecule in our DFT code, with a search for lower electronic states, 2 runs (2 to 5 atoms): 10 to 14 s each on 8 vCPUs (AMD EPYC, Intel Xeon).", "HSE06-D3(BJ) single point of a molecule in our DFT code, with a search for lower electronic states, 2 runs (2 to 5 atoms): 19 to 21 s each on 8 vCPUs (AMD EPYC, AMD EPYC 9755).", "ωB97M-V single point of a molecule in our DFT code, with a search for lower electronic states, 2 runs (2 to 5 atoms): 58 to 78 s each on 8 vCPUs (AMD EPYC, AMD EPYC 9755).", "rev-vdW-DF2 single point in our DFT code, with a search for lower electronic states, 2 runs (128 to 131 atoms): 96 to 138 s each on 16 vCPUs (AMD EPYC 9755, Intel Xeon 6975P-C).", "RPBE single point in our DFT code, with a search for lower electronic states, 2 runs (128 to 131 atoms): 84 to 90 s each on 16 vCPUs (Intel Xeon).", "HSE06-D3(BJ) single point in our DFT code, with a search for lower electronic states, 2 runs (128 to 131 atoms): 388 to 591 s each on 16 vCPUs (AMD EPYC, Intel Xeon).", "ωB97M-V single point in our DFT code, with a search for lower electronic states, 2 runs (128 to 131 atoms): 3,047 to 3,429 s each on 16 vCPUs (Intel Xeon).", "r²SCAN+rVV10 force constants by finite differences in our DFT code, 2 runs (128 to 131 atoms): 318 to 585 s each on 16 vCPUs (AMD EPYC).", "r²SCAN+rVV10 force constants by finite differences in our DFT code, 2 runs (2 to 5 atoms): 66 to 80 s each on 8 vCPUs (AMD EPYC, AMD EPYC 9755)."]}